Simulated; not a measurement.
{"formula": "CoInUS3", "space_group": "Cmcm", "property": "relaxed structure and formation energy", "method": {"name": "r²SCAN", "program": "dft", "known_error": "On compounds of Pa to Cm in our tests, with or without rVV10, it missed over 50 measured formation enthalpies by 0.07 to 0.08 eV per atom and 147 volumes by 2.2% on average. Its competing phases and elements may have used any of our builds. Put on one zero, their energies agreed within 0.13 meV per atom in nine of ten, but about one magnetic run in fifty ended in another state."}, "notes": ["A learned potential took the relaxation's first steps, and DFT finished it. No distortion of lower symmetry was looked for, except any that an order of spins or orbitals brings, so the crystal may be unstable against one.", "In our tests the cohesive energies of 22 transition metals missed by 0.4 eV per atom on average, and a compound carries its elements' errors in proportion.", "In our tests the cohesive energies of Th to Cm missed by up to 1 eV per atom.", "The states at the Fermi level are averaged over about 0.1 eV.", "A label such as S1 counts that element's sites, in the structure's order.", "A partly filled 5f shell has several states in r²SCAN, and a calculation can end in one that is up to 0.1 eV per atom above the lowest, with another gap and another ranking of the magnetic orders. In our tests, r²SCAN's volumes for metals with moments on uranium ran from 4% too small to 7% too large.", "The moments on uranium are the spins alone, without the orbital moment, which opposes the spin and is usually as large or larger. The real moments on uranium, and their order, may be quite different, and in many such metals they vanish.", "Uranium has no stable isotope, so this crystal is radioactive.", "r²SCAN can give a metal moments that are too large, or that the real one lacks, and can choose the wrong order."], "structure": {"cell": {"a": 3.894, "b": 14.028, "c": 10.356}, "sites": [["Co", "4c", 0, 0.4562, 0.25], ["In", "4c", 0, 0.7384, 0.25], ["U", "4a", 0, 0, 0], ["S", "4c", 0, 0.0562, 0.25], ["S", "8f", 0, 0.373, 0.0624]], "relaxed_in": "r²SCAN", "before_relaxation": {"source": "a calculated one from the Alexandria database", "left_out_as_compressed": true, "compared_with": "the relaxed cell, which is over 3% larger"}}, "values": {"formation_energy_eV_per_atom": -1.072, "cohesive_energy_eV_per_atom": 4.65, "band_gap_eV": 0.0, "states_at_fermi_level_per_eV_per_atom": 0.27, "unenhanced_sommerfeld_coefficient_mJ_per_K2_per_mol_of_atoms": 0.63, "density_g_per_cm3": 5.96, "volume_Å3_per_atom": 23.57, "magnetic_order": "antiferromagnetic", "kind_of_order_is_decided_in_this_method": null, "net_moment_μB_per_formula_unit": 0.0, "dimensions_of_bonding": 3, "is_polar": false, "nearest_neighbours_Å": {"Co–S": 2.27, "U–S": 2.71, "In–S": 3.21}, "neighbours": {"Co": "4 S (2 at 2.27 and 2 at 2.40 Å) and 4 U at 3.30 Å [CoS₄ tetrahedron, angles 108 to 118°]", "In": "8 S (2 at 3.21, 4 at 3.34 and 2 at 3.59 Å)", "U": "6 S (2 at 2.71 and 4 at 2.72 Å) and 4 Co at 3.30 Å [US₆ octahedron]", "S1": "2 Co at 2.40 Å (108° apart), 2 U at 2.71 Å and 2 In at 3.21 Å", "S2": "1 Co at 2.27 Å, 2 U at 2.72 Å and 3 In (2 at 3.34 and 1 at 3.59 Å)"}, "shortest_distances_of_other_pairs_Å": {"Co–In": 3.62, "Co–Co": 3.89, "In–In": 3.89, "U–U": 3.89}}, "notes_on_the_results": {"notes": ["Through its 4 S, Co shares edges with 3 In and 4 U, and corners with 2 Co (Co–S–Co 108°) and 4 In. Through its 8 S, In shares faces with 2 In, edges with 3 Co, 4 In and 6 U, and corners with 4 Co and 4 U. Through its 6 S, U shares edges with 4 Co, 6 In and 2 U, and corners with 4 In and 2 U (U–S–U 146°).", "The formation energy is relative to ferromagnetic fcc Co (lower in r²SCAN than its usual form), tetragonal In, α-U and orthorhombic S₈.", "No energy above the hull was calculated in this method.", "Its electrons could fill whole bands, but these overlap the next by at least 0.89 eV. Spin–orbit coupling, which is left out, splits the 5f bands of uranium, and DFT can miss strong correlation in them, so the real states at the Fermi level may be quite different.", "Without a U, r²SCAN can turn an insulating sulfide or selenide with moments into a metal, as r²SCAN did GaV₄S₈ in our tests.", "The magnetic order is undecided, since a ferrimagnet with next to no net moment, in which the Co spins oppose the U ones, is too close to rank with confidence.", "The d and f electrons can settle in several states here, and a plain start needn't reach the lowest. So after a first relaxation and search of the magnetic orders, the DFT code searched for it, on coarse settings and with no symmetry imposed. The r²SCAN structure and order were then found again, starting from that search's orbitals. A lower state may still exist, as in a larger cell. Each search of the orbitals was also tried with a negligible U, of 10⁻⁶ eV, which can change where it ends. The crystal isn't compared with competing phases, since their orbitals weren't searched in that way. The ground state wasn't run with spin–orbit coupling."]}, "run_times": {"relaxation_and_ground_state": ["The learned potential PET-OMat, first guess at the structure, which DFT may not use (12 atoms): 9 s on 4 vCPUs (Intel Xeon).", "r²SCAN single point, 24 runs: from 39 s (12 atoms, 144 k-points, spin-polarised, light settings) to 18 min (24 atoms, 96 k-points, spin-polarised, light settings) on 4 vCPUs (Intel Xeon), summing to 1.9 h.", "r²SCAN single point, 2 runs (spin-polarised, light settings): 59 s (12 atoms, 144 k-points) and 12 min (24 atoms, 96 k-points) on 16 vCPUs (Intel Xeon).", "r²SCAN relaxation, 10 runs (spin-polarised): from 58 s (12 atoms, 144 k-points, 2 steps) to 21 min (24 atoms, 216 k-points, 2 steps) on 16 vCPUs, summing to 46 min.", "r²SCAN relaxation, 3 runs (spin-polarised): from 9.2 min (12 atoms, 144 k-points, 11 steps) to 31 min (24 atoms, 72 k-points, 8 steps) on 4 vCPUs (Intel Xeon), summing to 52 min.", "r²SCAN single point, 12 runs (spin-polarised): from 12 s (24 atoms, 40 k-points, light settings) to 64 s (24 atoms, 72 k-points, light settings) on 16 vCPUs (Intel Xeon), summing to 5.5 min.", "r²SCAN single point, 7 runs (12 atoms, 80 k-points, light settings): from 9 s to 38 s (spin-polarised) on 4 vCPUs, summing to 3.0 min.", "r²SCAN search for the lowest filling of the orbitals, 6 runs (spin-polarised, light settings): from 46 s (12 atoms, 12 k-points) to 3.8 min (24 atoms, 6 k-points) on 4 vCPUs (Intel Xeon), summing to 14 min.", "r²SCAN single point with band energies (24 atoms, 216 k-points, bands at 114 k-points, spin-polarised): 6.3 min on 16 vCPUs (Intel Xeon).", "Together these used 31 vCPU-hours."]}}